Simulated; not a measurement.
{"formula": "KTl2TiCl6", "space_group": "P-1", "property": "effective masses", "method": {"name": "r²SCAN+U+rVV10 without spin–orbit coupling or phonons, as the bare bands' conductivity masses, averaged over each edge's carriers at 300 K", "program": "The DFT code and BoltzTraP2 26.3.1"}, "notes": ["A carrier's mass is the harmonic mean over directions.", "The distance to the next band is the least at one k-point, among the states within 0.1 eV of the edge.", "A density-of-states mass is that of one band with both spins which would hold as many carriers.", "The moments are held in their order, which a real crystal may have lost at 300 K. Another order, even of nearly the same energy, can halve or double a heavy mass.", "Values are capped at 50 mₑ. A heavier mass is only rough, and the interpolation's noise can make it far too light.", "These masses can depend strongly on the U, and with the same U two codes differed by a quarter in one of our tests. Real carriers in such a crystal may hop as small polarons, which are left out.", "Coordinates of k are in the reciprocal axes of the conventional cell.", "The remaining notes are on the crystal's structure and ground state.", "In our tests on five chlorides and bromides, the gap in r²SCAN with a U was up to 1.5 eV too narrow.", "r²SCAN+U+rVV10 can choose the wrong magnetic order, or give one to a crystal that really has none.", "A U can give moments to a compound with one d electron that really has none, as it does the metal SrVO₃, and VO₂, whose ions really pair.", "With a U, an order of the d orbitals can distort a crystal far more than it really does."], "caution": "Some of these results are doubtful; see the notes after them.", "structure": {"cell": {"a": 6.966, "b": 7.132, "c": 7.137, "alpha": 66.32, "beta": 66.06, "gamma": 66.57}, "sites": [["K", "1a", 0, 0, 0], ["Tl", "2i", 0.2546, 0.269, 0.2526], ["Ti", "1h", 0.5, 0.5, 0.5], ["Cl", "2i", 0.1851, 0.6866, 0.361], ["Cl", "2i", 0.294, 0.6366, 0.8128], ["Cl", "2i", 0.3704, 0.1872, 0.6893]], "relaxed_in": "r²SCAN+U+rVV10 (U = 1.4 eV on Ti)", "starting_structure": "a calculated one from the Alexandria database"}, "values": {"electron_mass_mₑ": 5.0, "electron_masses_by_direction_mₑ": {"at 13° from a": 3.1, "at 18° from the normal to the ac plane": 5.5, "at 4° from the normal to the ab plane": 11}, "electron_density_of_states_mass_mₑ": 4.2, "effective_density_of_conduction_states_at_300_K_per_cm3": 2.1e+20, "conduction_bottom_at": "Γ", "distance_to_the_next_conduction_band_of_its_spin_eV": 0.01, "distance_to_the_conduction_bottom_of_the_other_spin_eV": 0.59, "hole_mass_mₑ": 4.6, "hole_masses_by_direction_mₑ": {"at 6° from [101]": 2.1, "at 5° from [10−1]": 6.7, "at 3° from the normal to the ac plane": "over 50"}, "hole_density_of_states_mass_mₑ": 4.1, "effective_density_of_valence_states_at_300_K_per_cm3": 2.1e+20, "valence_top_at": "zone-boundary point k = (0.5, 0.5, 0.5)", "distance_to_the_next_valence_band_of_its_spin_eV": 1.44, "distance_to_the_valence_top_of_the_other_spin_eV": 1.44}, "ground_state": {"method": "r²SCAN+U+rVV10", "program": "dft", "energy_above_hull_meV_per_atom": 15, "magnetic_order": "ferromagnetic", "kind_of_order_is_decided_in_this_method": false}, "notes_on_the_results": {"notes": ["Holes, whose edge lies at the zone-boundary point k = (0.5, 0.5, 0.5): 2.06 mₑ at 6° from [101], 6.69 at 5° from [10−1] and 53 at 3° from the normal to the ac plane, with a harmonic mean of 4.58. Their density-of-states mass, that of one band with both spins which would hold as many carriers as all their valleys do, is 4.07 mₑ. At the edge's own wavevector, the next band of its spin lies 1.44 eV lower. Among the states within 0.1 eV of the edge, that vertical distance is no smaller. The other spin's edge lies about 1.44 eV lower.", "The remaining notes are on the crystal's structure and ground state.", "The crystal's relaxation began in space group R3 with 10 atoms in the primitive cell, and didn't keep that symmetry.", "The magnetic order is undecided, since the lowest states are too close to rank with confidence.", "The gap depends on the order: in r²SCAN+U+rVV10 and on the same k-points, another state, with opposed spins and no net moment, has a gap that is 0.18 eV wider."], "on_the_method": {"known_error": "We have no test on magnets or on bands as narrow as its electrons' and holes', whose masses depend strongly on the functional and the U, and whose real carriers often hop as small polarons."}}, "run_times": {"this_property": ["r²SCAN+U+rVV10 single point with band energies, 5 runs (10 atoms, 144 k-points, spin-polarised): from 29 s (bands at 320 k-points) to 64 s (bands at 308 k-points) on 16 vCPUs, summing to 3.4 min.", "BoltzTraP2, band interpolation and Boltzmann transport (10 atoms, 3 bands, 387 irreducible k-points): 6 s on 4 vCPUs (AMD EPYC).", "Together these used 55 vCPU-minutes."]}}